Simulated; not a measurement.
{"formula": "HfTi2IrAu2Al3", "space_group": "Amm2", "property": "Bader charges", "method": {"name": "r²SCAN, with Bader's analysis of the density", "program": "our DFT code", "known_error": "In our tests on over 100 crystals, our DFT code's and VASP's mean charges of an element differed by 0.01 e in the median, and by about 0.3 e at most, in perchlorates, where our DFT code's match a calculation with all the electrons."}, "notes": ["A Bader charge is not an oxidation state: in a salt it's usually smaller, and in an alloy it also counts how the atoms share the space.", "Our own script averages the atoms' charges, and gives any maximum of the density on a bond between two like atoms of a non-metal or metalloid to those atoms.", "Electrons between the atoms, as in an electride, count as an atom's unless the density has a maximum there.", "The values leave out spin–orbit coupling."], "structure": {"cell": {"a": 4.038, "b": 11.472, "c": 6.562}, "sites": [["Hf", "2a", 0, 0, 0], ["Ti", "4d", 0, 0.2023, 0.389], ["Ir", "2a", 0, 0, 0.5816], ["Au", "4e", 0.5, 0.1698, 0.0908], ["Al", "2b", 0.5, 0, 0.3451], ["Al", "4e", 0.5, 0.1217, 0.7097]], "relaxed_in": "r²SCAN", "starting_structure": "a calculated one from the Open Quantum Materials Database"}, "values": {"mean_charges_e": {"Hf": 1.74, "Ti": 1.5, "Ir": -4.25, "Au": -2.93, "Al": 1.79}, "mean_basin_volumes_Å3": {"Hf": 14.0, "Ti": 10.9, "Ir": 34.2, "Au": 30.4, "Al": 7.1}}, "ground_state": {"method": "r²SCAN", "program": "our DFT code", "energy_above_hull_meV_per_atom": 20, "magnetic_order": "none"}, "run_times": {"this_property": ["Our DFT code, r²SCAN single point with Bader charges (9 atoms, 648 k-points): 51 s on 4 vCPUs (AMD EPYC)."]}}